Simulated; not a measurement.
{"formula": "La2ScCrS6", "space_group": "P2_1/c", "property": "band gap and magnetic moments under pressure", "method": {"name": "r²SCAN, from cells of slightly less and more volume with the shape and atoms relaxed, at 0 K", "program": "dft", "known_error": "In our tests of r²SCAN on nine mostly stiff crystals without moments, the gap's dE/d ln V was on average 1.0 eV from the measured one and its dE/dP 7 meV per GPa, though a soft crystal's error per GPa can be many times that, and those tests say nothing of a magnet's slopes."}, "notes": ["The remaining notes are on the crystal's structure and ground state.", "r²SCAN can choose the wrong magnetic order, or give one to a crystal that really has none."], "caution": "Some of these results are doubtful; see the notes after them.", "structure": {"cell": {"a": 6.489, "b": 7.056, "c": 11.411, "beta": 124.03}, "sites": [["La", "4e", 0.2829, 0.0917, 0.7513], ["Sc", "2a", 0, 0, 0], ["Cr", "2d", 0.5, 0, 0.5], ["S", "4e", 0.1537, 0.021, 0.2576], ["S", "4e", 0.2425, 0.6856, 0.0504], ["S", "4e", 0.3735, 0.199, 0.0516]], "relaxed_in": "r²SCAN", "starting_structure": "a calculated one from the Alexandria database"}, "values": {"gap_slope_with_pressure_meV_per_GPa": 7.6, "gap_slope_with_log_volume_eV": -0.62, "least_direct_gap_slope_with_log_volume_eV": -0.62, "log_moment_slope_with_log_volume": 0.32, "hydrostatic_bulk_modulus_GPa": 82.3}, "ground_state": {"method": "r²SCAN", "program": "dft", "energy_above_hull_meV_per_atom": 13, "band_gap_eV": 1.4, "magnetic_order": "antiferromagnetic"}, "notes_on_the_results": {"notes": ["With 2% less and more volume (steps of 0.02 in ln V), and the shape and atoms relaxed, in the same magnetic order, the pressure changes by +1.71 and −1.58 GPa, which is a bulk modulus of 82.3 GPa. Each 1% of volume changes a by 0.47%, b by 0.24% and c by 0.35%, and the angles too.", "The r²SCAN gap changes by +9 meV when squeezed and by −16 meV when stretched, so dE/d ln V is −0.62 eV and dE/dP is 7.6 meV per GPa. The two sides differ, so that slope is rough.", "The gap stays direct, so the least direct gap has nearly the same slope.", "The integral of the spin density's size, which is 0.35 μB per atom, changes by −0.63% when squeezed and by +0.66% when stretched, so d ln m/d ln V is 0.32.", "A slope of under 1 eV in the volume is within the method's error, so even its sign is unsure.", "The remaining notes are on the crystal's structure and ground state.", "Without a U, the gap in r²SCAN of a compound with moments on an open d shell can be several times too narrow."]}, "run_times": {"this_property": ["r²SCAN relaxation in a fixed cell, 9 runs (20 atoms, 96 k-points, spin-polarised): from 51 s (2 steps) to 74 s (3 steps) on 16 vCPUs (AMD EPYC), summing to 9.4 min.", "r²SCAN single point with band energies, 3 runs (20 atoms, 96 k-points, bands at 82 k-points, spin-polarised): 54 to 56 s each on 16 vCPUs (AMD EPYC), summing to 2.8 min.", "Together these used 3.3 vCPU-hours."]}}